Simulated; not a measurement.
{"material": "amorphous SiO₂/largely crystalline HfO₂ with an oxide layer of 75% Dy and 25% Y", "family": "dipole layers between amorphous silica and largely crystalline hafnia", "design": {"dopant": "Y", "codopant": "Dy", "share": 75}, "added_cations_1e14_per_cm2": {"Dy": 5.44, "Y": 1.81}, "method": "Learned potentials made this structure. NEP89 quenched the two films, and PET-MAD relaxed them, and then, with every mass set to 25 u, melted the middle of the stack at 5000 K, held it at 3200 K for 4.5 ps, cooled it to 1400 K in 9 ps and then to 100 K, and relaxed it. r²SCAN in our DFT code at 500 eV (PAW, Γ point, dipole correction) then relaxed it for up to 12 steps, towards 0.12 eV/Å. Atoms tagged 0 stayed where the potentials put them, and those tagged 2 moved as one body. The undoped stacks' and crystalline oxides' values were calculated beforehand in our DFT code, with the same PAW files. A threshold shift is the vacuum step of a blank, which is the same stack with a layer of HfO₂, less this stack's. The learned potential is poor for open 4f shells, so it melted Y in place of Dy, and only the DFT relaxation tells the two apart. There Dy is trivalent, with its 4f electrons held in the core, so their levels are left out of the gap.", "check_against_measurements": "This method missed its check: for six elements, differences between mean shifts were 0.32 V off, where 0.25 was allowed and predicting no change gives 0.44. That supports a large change's direction, and not its size. The other quantities are unchecked. Measured with Dy alone, in other stacks: about −0.25 V from a 1 nm cap, of which an unknown share reached the interface (Van Elshocht et al., Journal of Vacuum Science and Technology B 27, 209, 2009). Measured with Y alone, in other stacks: −0.14 V for 0.1 nm of its oxide, and −0.22 V for 0.7 nm (Zheng et al., IEEE Transactions on Electron Devices, 2022).", "limits": "There is no silicon channel, gate metal or fixed charge, and the layer was put at the interface by hand. The potentials have no explicit long-range electrostatics. PET-MAD's energies favour large dipoles more than r²SCAN's do, so it probably exaggerates differences between layers. The slab's free faces can set its gap. The melt's height is fixed by an assumed volume for each oxide, which the added thickness mostly repeats.", "note": "This is one small glass. Its step scatters from glass to glass by 0.6 to 1.2 V, depending on the layer, so only the mean of many is a prediction. A state's shares are as our DFT code divides it among the atoms, and another division would give other shares.", "caution": "Some of these results are doubtful; see the notes after them.", "zero_of_the_shifts": "The blank only adds HfO₂ to HfO₂, which should shift nothing, yet its vacuum step lies 0.26 ± 0.05 V from that of the stack with no layer, for an unknown cause. So the zero of these shifts is unsure by about that much, and those from the blank were mostly more negative than the measured ones.", "threshold_shift_of_all_cells_V": {"mean": -0.321, "standard_error": 0.068, "cells": 128, "mean_from_the_stack_with_no_layer": -0.056}, "r2SCAN": {"vacuum_step_hafnia_less_silica_eV": -0.623, "slab_gap_eV": 3.871, "highest_filled_state_shares": {"O": 0.96, "Si": 0.0, "Hf": 0.03, "Dy": 0.0, "Y": 0.01}, "lowest_empty_state_shares": {"O": 0.63, "Si": 0.08, "Hf": 0.09, "Dy": 0.14, "Y": 0.07}, "threshold_shift_V": -1.054, "largest_force_left_eV_per_angstrom": 0.11, "dopants": {"Dy": {"effective_coordination_number": 5.74, "oxygen_bond_angstrom": 2.288, "share_of_its_oxygens_on_Si": 0.64, "share_of_its_oxygens_on_Hf": 0.4}, "Y": {"effective_coordination_number": 4.61, "oxygen_bond_angstrom": 2.215, "share_of_its_oxygens_on_Si": 0.22, "share_of_its_oxygens_on_Hf": 0.78}}, "Si_O_Si_bridges": 39, "oxygens_on_one_Si": 19, "O_O_bonds": 0}, "structure_from_the_learned_potentials": {"cell_angstrom": [10.5, 10.5, 29.0], "elements": "O O O O Si O O Si Si Si O O Si O O O O Si Si O O O O O Si Si O Si O O O O O Si Si Si O Si Si Si Si O O O O O O Si O O O O O O O O O O Si Si Si O O Si O O Si O O O Si O O O Hf O O Hf O O O Hf O O Hf O Hf Hf O O O O Hf Hf Hf O O O Hf Hf O O O O O O O Hf Hf Hf Hf O O Hf Hf O O O O Hf O O Hf Hf O Hf O Hf O O O Hf O O O O O O Hf O O O O O O O O O Dy O O Y Dy Dy Dy O Y Dy O O O Dy O O", "tags": "01001011111001110110111010011010100000000111001001101010000100000110111021211212122221222112111221122222221111111222111112112112121212122222121111111111111111111111", "positions_angstrom": [[6.782, 2.084, 7.438], [8.455, 5.89, 12.96], [2.41, 1.189, 8.235], [6.141, 0.869, 5.198], [5.522, 6.43, 11.183], [6.708, 7.78, 6.466], [7.431, 8.361, 13.65], [8.006, 10.477, 17.723], [9.288, 5.129, 11.752], [5.186, 0.817, 11.152], [3.423, 3.938, 12.773], [4.824, 8.987, 5.319], [7.979, 6.825, 6.885], [5.309, 2.291, 11.913], [4.779, 6.161, 9.752], [9.204, 3.546, 11.973], [10.348, 5.186, 8.12], [2.374, 0.45, 9.696], [9.564, 6.408, 9.051], [9.706, 1.882, 7.84], [1.287, 1.133, 10.612], [1.376, 2.259, 13.461], [0.297, 5.828, 11.929], [5.014, 4.557, 7.635], [7.687, 5.584, 16.743], [10.426, 5.354, 6.504], [1.465, 5.712, 6.053], [2.435, 3.256, 14.089], [2.143, 9.386, 9.263], [2.702, 5.34, 8.33], [1.895, 4.667, 14.684], [10.083, 3.88, 5.948], [7.744, 6.65, 17.974], [9.359, 0.531, 8.675], [7.016, 2.098, 5.825], [4.957, 0.007, 5.926], [5.346, 5.989, 5.376], [6.513, 0.741, 8.295], [1.21, 9.049, 7.958], [5.143, 7.518, 5.986], [9.977, 2.309, 6.294], [8.822, 5.55, 10.239], [8.282, 0.714, 12.983], [1.677, 7.966, 12.078], [9.336, 6.486, 6.009], [7.905, 10.429, 8.313], [3.765, 0.536, 10.524], [2.366, 6.455, 7.203], [0.948, 1.643, 5.959], [5.788, 10.272, 12.182], [6.215, 0.936, 9.876], [7.331, 5.355, 7.074], [0.005, 7.444, 9.898], [8.602, 1.874, 5.485], [3.972, 3.747, 10.106], [1.222, 7.476, 7.749], [6.362, 3.542, 5.425], [3.753, 7.246, 6.849], [2.174, 0.802, 6.639], [8.743, 7.42, 13.559], [5.979, 4.816, 6.355], [10.334, 9.829, 8.234], [5.356, 10.391, 7.524], [4.13, 4.898, 8.951], [1.809, 9.721, 6.611], [6.678, 7.498, 11.068], [4.584, 3.714, 11.623], [3.577, 0.885, 5.819], [9.194, 0.582, 10.305], [5.829, 4.794, 11.716], [0.323, 7.474, 11.478], [8.545, 7.534, 8.204], [7.663, 5.632, 21.975], [0.148, 8.39, 18.486], [2.411, 6.751, 22.272], [2.247, 7.263, 20.171], [7.245, 6.284, 15.398], [9.413, 1.5, 22.273], [7.023, 4.055, 16.896], [7.661, 8.158, 21.783], [1.04, 0.522, 18.869], [4.161, 4.168, 23.372], [4.153, 2.911, 21.789], [5.911, 8.124, 23.735], [2.411, 1.503, 22.273], [4.693, 4.944, 15.601], [5.913, 6.75, 22.267], [4.16, 9.417, 23.37], [2.414, 5.317, 23.802], [3.838, 0.074, 17.012], [8.244, 1.612, 17.906], [0.658, 8.158, 21.786], [7.522, 7.82, 19.632], [4.933, 0.098, 18.747], [4.184, 3.621, 19.671], [5.914, 5.316, 23.796], [0.659, 2.909, 21.791], [9.289, 5.148, 16.709], [3.471, 8.842, 16.036], [5.912, 1.5, 22.272], [9.412, 2.873, 23.744], [2.409, 8.125, 23.741], [5.911, 0.064, 23.798], [2.412, 0.066, 23.8], [4.161, 0.386, 21.98], [7.661, 2.908, 21.788], [1.108, 4.598, 19.093], [9.136, 3.108, 16.769], [5.169, 3.134, 16.156], [0.599, 2.618, 19.532], [4.126, 7.446, 19.491], [3.763, 7.565, 17.463], [5.178, 8.958, 15.061], [0.661, 9.413, 23.37], [7.662, 9.413, 23.369], [9.412, 0.063, 23.8], [5.959, 1.337, 20.008], [3.246, 9.521, 19.448], [5.906, 6.715, 20.227], [7.633, 2.75, 19.7], [8.239, 9.611, 19.041], [7.662, 0.383, 21.982], [10.487, 8.415, 16.457], [10.194, 5.804, 18.598], [9.411, 8.121, 23.738], [1.283, 9.193, 19.841], [0.489, 2.66, 17.354], [7.663, 4.166, 23.368], [4.33, 2.58, 17.912], [9.41, 5.316, 23.798], [1.512, 9.598, 15.981], [0.662, 4.165, 23.375], [9.1, 3.972, 18.977], [5.91, 2.876, 23.74], [3.147, 7.151, 14.918], [0.662, 0.382, 21.98], [0.664, 5.63, 21.982], [2.41, 2.875, 23.745], [9.414, 6.749, 22.269], [4.153, 8.16, 21.786], [9.41, 1.721, 20.263], [4.161, 5.634, 21.981], [5.705, 8.857, 19.141], [8.948, 2.705, 14.918], [3.282, 2.528, 15.301], [9.804, 7.592, 14.742], [2.526, 2.284, 20.08], [9.486, 8.149, 12.191], [2.43, 6.208, 13.124], [4.476, 6.748, 12.41], [6.453, 0.014, 17.201], [7.536, 2.715, 13.349], [7.684, 9.52, 11.419], [6.894, 10.272, 14.844], [2.771, 5.616, 16.728], [6.101, 3.96, 19.802], [1.976, 1.145, 16.92], [5.482, 6.899, 14.416], [9.286, 6.777, 20.147], [8.844, 9.841, 16.443], [6.156, 1.945, 14.882], [10.352, 1.576, 12.038], [0.843, 6.623, 16.966], [3.789, 5.364, 18.83]]}, "structure_after_r2SCAN": {"cell_angstrom": [10.5, 10.5, 29.0], "elements": "O O O O Si O O Si Si Si O O Si O O O O Si Si O O O O O Si Si O Si O O O O O Si Si Si O Si Si Si Si O O O O O O Si O O O O O O O O O O Si Si Si O O Si O O Si O O O Si O O O Hf O O Hf O O O Hf O O Hf O Hf Hf O O O O Hf Hf Hf O O O Hf Hf O O O O O O O Hf Hf Hf Hf O O Hf Hf O O O O Hf O O Hf Hf O Hf O Hf O O O Hf O O O O O O Hf O O O O O O O O O Dy O O Y Dy Dy Dy O Y Dy O O O Dy O O", "tags": "01001011111001110110111010011010100000000111001001101010000100000110111021211212122221222112111221122222221111111222111112112112121212122222121111111111111111111111", "positions_angstrom": [[6.782, 2.084, 7.438], [8.483, 5.843, 12.835], [2.41, 1.189, 8.235], [6.141, 0.869, 5.198], [5.567, 6.47, 11.076], [6.708, 7.78, 6.466], [7.4, 8.537, 13.427], [8.118, 10.878, 17.255], [9.403, 5.187, 11.648], [5.194, 0.841, 11.131], [3.392, 4.046, 12.627], [4.824, 8.987, 5.319], [7.979, 6.825, 6.885], [5.288, 2.333, 11.848], [4.786, 6.177, 9.683], [9.427, 3.59, 11.759], [10.348, 5.186, 8.12], [2.38, 0.45, 9.704], [9.591, 6.445, 9.022], [9.706, 1.882, 7.84], [1.359, 1.151, 10.685], [1.482, 2.303, 13.653], [0.365, 5.934, 11.839], [5.014, 4.557, 7.635], [7.993, 5.958, 16.29], [10.426, 5.354, 6.504], [1.465, 5.712, 6.053], [2.502, 3.493, 13.993], [2.143, 9.392, 9.258], [2.702, 5.34, 8.33], [1.916, 4.9, 14.517], [10.083, 3.88, 5.948], [8.093, 7.082, 17.462], [9.359, 0.531, 8.675], [7.016, 2.098, 5.825], [4.957, 0.007, 5.926], [5.346, 5.989, 5.376], [6.513, 0.741, 8.295], [1.21, 9.049, 7.958], [5.143, 7.518, 5.986], [9.977, 2.309, 6.294], [8.834, 5.594, 10.179], [8.266, 0.887, 12.769], [1.581, 8.178, 12.034], [9.336, 6.486, 6.009], [7.905, 10.429, 8.313], [3.804, 0.499, 10.479], [2.366, 6.455, 7.203], [0.948, 1.643, 5.959], [5.82, 10.336, 12.181], [6.238, 0.96, 9.869], [7.331, 5.355, 7.074], [0.019, 7.504, 9.841], [8.602, 1.874, 5.485], [3.976, 3.726, 10.051], [1.222, 7.476, 7.749], [6.362, 3.542, 5.425], [3.753, 7.246, 6.849], [2.174, 0.802, 6.639], [8.581, 7.392, 13.574], [5.979, 4.816, 6.355], [10.334, 9.829, 8.234], [5.356, 10.391, 7.524], [4.13, 4.898, 8.951], [1.809, 9.721, 6.611], [6.712, 7.532, 10.93], [4.587, 3.757, 11.555], [3.577, 0.885, 5.819], [9.256, 0.605, 10.293], [5.848, 4.823, 11.633], [0.259, 7.596, 11.436], [8.545, 7.534, 8.204], [7.968, 6.029, 21.531], [0.366, 8.978, 18.076], [2.716, 7.148, 21.828], [2.503, 7.658, 19.723], [7.517, 6.653, 14.915], [9.718, 1.896, 21.829], [7.262, 4.482, 16.431], [7.966, 8.555, 21.339], [1.343, 0.962, 18.376], [4.466, 4.564, 22.928], [4.458, 3.308, 21.344], [6.217, 8.52, 23.29], [2.716, 1.899, 21.829], [4.843, 5.332, 15.344], [6.218, 7.146, 21.822], [4.466, 9.813, 22.925], [2.719, 5.714, 23.357], [3.842, 0.4, 16.651], [8.39, 1.998, 17.44], [0.963, 8.554, 21.341], [7.792, 8.238, 19.188], [5.074, 0.543, 18.32], [4.552, 3.96, 19.301], [6.22, 5.712, 23.351], [0.965, 3.305, 21.346], [9.55, 5.459, 16.2], [3.488, 9.135, 15.73], [6.218, 1.897, 21.827], [9.717, 3.269, 23.299], [2.714, 8.521, 23.297], [6.217, 0.461, 23.354], [2.718, 0.463, 23.355], [4.466, 0.782, 21.535], [7.966, 3.305, 21.343], [1.431, 4.914, 18.422], [9.328, 3.431, 16.283], [5.399, 3.52, 15.856], [0.936, 2.898, 19.023], [4.41, 7.86, 19.105], [3.883, 7.881, 17.143], [5.179, 9.247, 14.785], [0.966, 9.81, 22.926], [7.967, 9.809, 22.924], [9.718, 0.459, 23.356], [6.224, 1.728, 19.612], [3.498, 9.936, 19.105], [6.223, 7.123, 19.773], [7.908, 3.091, 19.277], [8.409, 10.045, 18.58], [7.968, 0.78, 21.537], [10.545, 8.774, 16.099], [10.395, 6.083, 18.171], [9.716, 8.518, 23.294], [1.545, 9.607, 19.446], [0.642, 2.963, 16.868], [7.968, 4.563, 22.924], [4.796, 2.829, 17.611], [9.716, 5.712, 23.353], [1.549, 9.871, 15.444], [0.968, 4.561, 22.93], [9.327, 4.334, 18.49], [6.216, 3.272, 23.295], [3.199, 7.408, 14.673], [0.968, 0.778, 21.536], [0.969, 6.027, 21.537], [2.716, 3.272, 23.301], [9.719, 7.146, 21.824], [4.458, 8.557, 21.341], [9.722, 2.106, 19.804], [4.466, 6.031, 21.536], [5.923, 9.272, 18.67], [9.108, 2.905, 14.467], [3.479, 2.909, 15.166], [9.819, 7.766, 14.541], [2.843, 2.645, 19.667], [9.363, 8.126, 12.081], [2.442, 6.419, 12.972], [4.498, 6.84, 12.254], [6.561, 0.424, 16.76], [7.584, 2.966, 12.985], [7.73, 9.551, 11.318], [6.884, 10.56, 14.465], [2.864, 5.91, 16.574], [6.45, 4.374, 19.402], [1.987, 1.428, 16.221], [5.476, 7.199, 14.196], [9.561, 7.17, 19.686], [8.935, 10.219, 15.984], [6.266, 2.314, 14.548], [10.404, 1.614, 12.119], [0.982, 7.037, 16.673], [4.098, 5.687, 18.494]]}, "notes_on_the_results": {"known_limit": "Where our DFT code holds a lanthanide's 4f shell in the core, it uses pslibrary's PAW files with an added f projector. That projector was set by agreement with VASP, so a repeat in VASP isn't wholly independent. "}, "run_times": ["melt and quench of 2 cells with the learned potential PET-MAD, 64 runs (164 atoms): 2,912 to 4,964 s each on 4 vCPUs (AMD EPYC, Intel Xeon).", "r²SCAN relaxation in our DFT code, 128 runs (164 atoms): 131 to 1,145 s each on 16 vCPUs (AMD EPYC, Intel Xeon).", "HSE06 single point in our DFT code, 4 runs (164 atoms): 548 to 1,209 s each on 16 vCPUs (AMD EPYC, Intel Xeon)."]}